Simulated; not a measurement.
{"formula": "ThS2", "space_group": "Pnma", "property": "electric field gradients and quadrupole couplings", "method": {"name": "r²SCAN", "program": "dft", "known_error": "In our tests on 74 crystals, 83 quadrupole couplings of various elements lay typically 10% from the measured ones, and within 25% four times in five, though small ones can be far off."}, "notes": ["The gradients are for atoms at rest. Vzz is the tensor's principal value of largest size. A coupling is the size of eQVzz/h, for the isotope's tabulated quadrupole moment Q (Stone, IAEA, INDC(NDS)-0833, 2021). A site's number counts its element's sites in the structure's order.", "Spin–orbit coupling is left out, which can move the gradients at and beside Th. In our tests it moved some heavy elements' by next to nothing, and Bi's in Bi₂Se₃ by over half.", "We haven't compared a gradient at Th with measurement, so the known error doesn't cover it.", "The remaining notes are on the crystal's structure and ground state.", "A real form can lie above another if it is made at high pressure or temperature. DFT can also misrank two forms, as r²SCAN puts rutile above anatase, and hcp Co above bcc.", "The gap in r²SCAN is typically 20 to 30% too narrow, by our tests."], "values": {"sites": {"Th": {"Vzz_1e21_V_per_m2": -18.8, "asymmetry": 0.46, "isotope": "229Th", "quadrupole_coupling_size_MHz": 1412, "highest_NQR_line_MHz": 408}, "S1": {"Vzz_1e21_V_per_m2": 2.15, "asymmetry": 0.23, "Vzz_axis": "at 43° to its shortest bond (to Th)", "isotope": "33S", "quadrupole_coupling_size_MHz": 3.61, "highest_NQR_line_MHz": 1.82}, "S2": {"Vzz_1e21_V_per_m2": -2.58, "asymmetry": 0.08, "Vzz_axis": "towards a neighbouring Th", "isotope": "33S", "quadrupole_coupling_size_MHz": 4.33, "highest_NQR_line_MHz": 2.17}}}, "structure": {"cell": {"a": 7.287, "b": 4.31, "c": 8.648}, "sites": [["Th", "4c", 0.2499, 0.25, 0.1163], ["S", "4c", 0.3605, 0.25, 0.4287], ["S", "4c", 0.4729, 0.25, 0.8354]], "relaxed_in": "r²SCAN", "starting_structure": "a measured one from the Crystallography Open Database"}, "ground_state": {"method": "r²SCAN", "program": "dft", "energy_above_hull_meV_per_atom": 13, "magnetic_order": "none"}, "notes_on_the_results": {"notes": ["By Löwdin's projections, S1's p orbital along the axis of Vzz holds 1.50 electrons, and the two across it 1.55 each on average; S2's p orbital along the axis of Vzz holds 1.59 electrons, and the two across it 1.55 each on average. These counts move charge from anions to cations, so they compare only between sites with like neighbours, and to about 0.03 electron. In our tests an imbalance of under 0.2 electron followed the gradient poorly.", "The remaining notes are on the crystal's structure and ground state.", "The crystal lies 13 meV per atom above another structure of this formula, one from Alexandria in space group Fm-3m."]}, "run_times": {"this_property": ["r²SCAN single point with electric field gradients (12 atoms, 144 k-points): 17 s on 4 vCPUs (AMD EPYC).", "r²SCAN single point (12 atoms, 144 k-points): 15 s on 4 vCPUs (AMD EPYC).", "Together these used 2.1 vCPU-minutes."]}}